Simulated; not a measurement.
{"formula": "BiCuOSe", "space_group": "P4/nmm", "property": "relaxed structure and ground state", "method": {"name": "revPBE", "program": "dft", "in_general": "The crystal is relaxed with density functional theory in a plane-wave PAW code, using revPBE, a GGA functional, with spin. DFT starts from a learned potential's guess (PET-MAD or PET-OMat) where that lies near the starting structure, and from the starting structure too where the guess goes far. A few collinear magnetic orders are tried wherever a moment survives, and the relaxation keeps the starting symmetry unless such an order lowers it. All this is at 0 K, for perfectly ordered crystals, without zero-point energy, spin–orbit coupling, a Hubbard U or long-range dispersion forces.", "caveats": ["Spin–orbit coupling, which is left out, may narrow or close this gap. In our tests on 266 insulators with bismuth, pooled over methods from PBE and r²SCAN to hybrids and G₀W₀, it took 0.45 eV off the gap in the median, and up to 1.7."]}, "structure": {"origin_choice": 2, "cell": {"a": 3.979, "c": 9.205}, "sites": [["Bi", "2c", 0.25, 0.25, 0.3617], ["Cu", "2a", 0.75, 0.25, 0], ["O", "2b", 0.75, 0.25, 0.5], ["Se", "2c", 0.25, 0.25, 0.8277]], "relaxed_in": "revPBE", "starting_structure": "a calculated one from the Materials Project", "before_relaxation": {"space_group": "P4/nmm", "origin_choice": 2, "cell": {"a": 3.95, "c": 9.068}, "sites": [["Bi", "2c", 0.25, 0.25, 0.3602], ["Cu", "2a", 0.75, 0.25, 0], ["O", "2b", 0.75, 0.25, 0.5], ["Se", "2c", 0.25, 0.25, 0.8272]]}}, "values": {"volume_Å3_per_atom": 18.22, "density_g_per_cm3": 8.37, "formation_energy_eV_per_atom": -0.555, "band_gap_eV": 0.24, "least_direct_gap_eV": 0.27, "magnetic_order": "none"}, "notes_on_the_results": {"notes": ["Relaxed BiCuOSe: space group P4/nmm, 8 atoms in the primitive cell, 18.22 Å³ per atom, 8.37 g/cm³", "Neighbours: Bi has 4 O at 2.36 Å and 4 Se at 3.31 Å. Cu has 4 Se at 2.54 Å and 4 Cu at 2.81 Å [CuSe₄ tetrahedron, angles 103 to 113°]. O has 4 Bi at 2.36 Å. Se has 4 Cu at 2.54 Å and 4 Bi at 3.31 Å. The shortest Bi–Bi distance is 3.80 Å and Bi–Cu 3.88 Å.", "The strongest bonds, judged by their lengths, form layers, but the longer bonds between those, of which the shortest is Bi–Se at 3.31 Å, add up to enough for the network to count as three-dimensional.", "Formation energy: −0.555 eV per atom, from rhombohedral Bi (space group R-3m), fcc Cu (space group Fm-3m), O₂ molecules and trigonal Se (space group P3_121).", "Magnetism: no moments survive from a start with parallel spins.", "Band gap (revPBE): 0.24 eV, indirect, from a point near k = (0.27, 0, 0.5) to Z. The least direct gap is 0.27 eV, at Z. Spin–orbit coupling, which is left out, may narrow or close this gap. In our tests on 266 insulators with bismuth, pooled over methods from PBE and r²SCAN to hybrids and G₀W₀, it took 0.45 eV off the gap in the median, and up to 1.7. Here k is in the reciprocal axes of the conventional cell."]}, "run_times": {"this_calculation": ["revPBE single point, 4 runs (8 atoms): from 5 s (100 k-points, light settings) to 7 s (256 k-points) on 4 vCPUs (AMD EPYC), summing to 25 s.", "revPBE relaxation, 2 runs (8 atoms): 14 s (128 k-points, 7 steps) and 16 s (256 k-points, 5 steps) on 4 vCPUs (AMD EPYC).", "revPBE single point with band energies, 3 runs (8 atoms, 144 k-points): from 7 s (bands at 17 k-points) to 13 s (bands at 105 k-points) on 4 vCPUs (AMD EPYC), summing to 28 s.", "Together these used 5.5 vCPU-minutes."]}}